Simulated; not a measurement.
{"formula": "Ce6Mg23Si", "space_group": "Fm-3m", "property": "orbital make-up of the electronic states", "method": {"name": "r²SCAN, with Löwdin's projections of the states", "program": "our DFT code", "known_error": "In our tests on 61 crystals, our DFT code and VASP agreed within 0.05 eV on a centre and 1 point on a share nine times in ten, but another choice of orbitals often changes a share by 10 to 60% of itself, and typically moves a centre by 0.1 eV, or by 0.3 for an early metal's d and 0.7 for a metal's p."}, "notes": ["Our DFT code projects the states on free atoms' orbitals, made orthogonal by Löwdin's method, and our own script averages over energy, so counts and shares are approximate.", "A shell's centre is the mean energy of the middle 80% of its filled states, over all its element's atoms, and its marks are the means around their 10% and 90% points. Its count includes its share of the bonds, so a formally empty shell has one too.", "Energies are from the Fermi level, and states are counted down to −12 eV, or −17 for Ce 5d and Si 3p. A shell may have gaps between its marks, so its centre is a mean and needn't be a level. Weight in a distant band can pull a mark far out, and the centre too.", "Densities of states are of both spins, and are converged to about 5%, except beside narrow peaks and in dips. Those at the Fermi level are averaged over about 0.1 eV, so beside a steep edge they take in its tail.", "The d shell of Ce is wide enough to take in part of the neighbours' states, so its weight in the filled states and at the Fermi level can be too high.", "These states are calculated without spin–orbit coupling, which would split Ce 4f.", "The remaining notes are on the crystal's structure and ground state.", "r²SCAN leaves the 4f electron of trivalent Ce at the Fermi level, which can make an insulator a metal. A partly filled 4f shell has several states in r²SCAN, and a calculation can end in one that is up to 0.1 eV per atom above the lowest.", "r²SCAN can give a metal moments that are too large, or that the real one lacks, and can choose the wrong order."], "caution": "Some of these results are doubtful; see the notes after them.", "values": {"filled_shells": {"Ce 5d": {"electrons_per_atom": 2.8, "centre_eV": -1.23, "lower_mark_eV": -3.4, "upper_mark_eV": -0.2}, "Ce 4f": {"electrons_per_atom": 1.1, "centre_eV": -0.45, "lower_mark_eV": -0.8, "upper_mark_eV": -0.2}, "Si 3p": {"electrons_per_atom": 3.0, "centre_eV": -1.49, "lower_mark_eV": -2.3, "upper_mark_eV": -0.7}}, "states_at_the_fermi_level_per_eV_per_atom": 0.66, "mean_states_per_eV_per_atom_in_ranges_from_the_fermi_level": {"−1.5 to 0 eV": 0.75, "−0.3 to 0 eV": 0.73, "0 to 0.3 eV": 0.59, "0 to 1.5 eV": 1.56}, "shares_at_the_fermi_level_percent": {"Ce 5d": 40, "Ce 4f": 12, "Si 3p": 1, "the rest": 47}, "states_at_the_fermi_level_per_eV_per_atom_of_its_element": {"Ce 5d": 1.33, "Ce 4f": 0.4, "Si 3p": 0.14}}, "structure": {"cell": {"a": 14.574}, "sites": [["Ce", "24e", 0.2962, 0, 0], ["Mg", "4a", 0, 0, 0], ["Mg", "24d", 0, 0.25, 0.25], ["Mg", "32f", 0.122, 0.122, 0.122], ["Mg", "32f", 0.3284, 0.3284, 0.3284], ["Si", "4b", 0.5, 0.5, 0.5]], "relaxed_in": "r²SCAN", "starting_structure": "a measured one from the Crystallography Open Database"}, "ground_state": {"method": "r²SCAN", "program": "our DFT code", "energy_above_hull_meV_per_atom": 0, "magnetic_order": "ferromagnetic", "kind_of_order_is_decided_in_this_method": false}, "notes_on_the_results": {"notes": ["Within 1.5 eV of the Fermi level the density of states, per eV and atom and averaged over about 0.1 eV, is highest (4.17) at the upper end of that range. Within 1.5 eV of the Fermi level it is lowest (0.51) at the lower end of that range.", "The rest of the states lies in shells that aren't named, such as most elements' outer s, or in no orbital, as between the atoms. At the Fermi level it is so large that the named shells are a poor description. Most metals' empty p shells aren't projected on, so their neighbours' counts and shares take in part of that weight.", "The remaining notes are on the crystal's structure and ground state.", "The magnetic order is undecided, since the lowest states are too close to rank with confidence."]}, "run_times": {"this_property": ["Our DFT code, r²SCAN single point with density of states (30 atoms, 5×5×5 k-mesh, 8×8×8 k-mesh for the density of states, spin-polarised): 2.0 min on 16 vCPUs (AMD EPYC)."]}}